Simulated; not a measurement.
{"formula": "BaSrV4N8", "space_group": "P-31m", "property": "effective masses", "method": {"name": "r²SCAN without spin–orbit coupling or phonons, as the bare bands' conductivity masses, averaged over each edge's carriers at 300 K", "program": "The DFT code and BoltzTraP2 26.3.1"}, "notes": ["A carrier's mass is the harmonic mean over directions.", "The distance to the next band is the least at one k-point, among the states within 0.1 eV of the edge.", "Coordinates of k are in the reciprocal axes of the conventional cell.", "The remaining notes are on the crystal's structure and ground state.", "The gap in r²SCAN is typically 20 to 30% too narrow, by our tests."], "caution": "Some of these results are doubtful; see the notes after them.", "structure": {"cell": {"a": 5.441, "c": 8.06}, "sites": [["Ba", "1a", 0, 0, 0], ["Sr", "1b", 0, 0, 0.5], ["V", "4h", "1/3", "2/3", 0.2211], ["N", "2c", "1/3", "2/3", 0], ["N", "6k", 0.3668, 0, 0.2833]], "relaxed_in": "r²SCAN", "starting_structure": "a calculated one, made by putting other elements into a structure from the Materials Project or the Crystallography Open Database and relaxing it with the learned potential PET-OMat"}, "values": {"electron_mass_mₑ": 6.8, "electron_masses_by_direction_mₑ": {"in the ab plane": 5.3, "along c": 14}, "electron_density_of_states_mass_mₑ": 14, "effective_density_of_conduction_states_at_300_K_per_cm3": 1.3e+21, "conduction_bottom_at": "near k = (0.34, 0.31, 0.42)", "distance_to_the_next_conduction_band_eV": 0.16, "hole_mass_mₑ": 2.1, "hole_masses_by_direction_mₑ": {"in the ab plane": 1.5, "along c": 13}, "hole_density_of_states_mass_mₑ": 5.7, "effective_density_of_valence_states_at_300_K_per_cm3": 3.4e+20, "valence_top_at": "L", "distance_to_the_next_valence_band_eV": 0.29}, "ground_state": {"method": "r²SCAN", "program": "dft", "energy_above_hull_meV_per_atom": 0, "magnetic_order": "none"}, "notes_on_the_results": {"notes": ["HSE06 puts the conduction bottom near k = (0.25, 0.25, 0), so the electrons' masses may differ from these."], "on_the_method": {"known_error": "We have no test on bands as narrow as its electrons', whose masses depend strongly on the functional, and whose real carriers often hop as small polarons, while in our tests the holes' masses of nine semiconductors were 13% off HSE06's."}}, "run_times": {"this_property": ["r²SCAN single point with band energies, 2 runs (14 atoms, 48 k-points): 6 s (bands at 1 k-point) and 11 s (bands at 40 k-points) on 4 vCPUs (AMD EPYC).", "r²SCAN single point with band energies, 4 runs (14 atoms, 48 k-points): from 13 s (bands at 158 k-points) to 21 s (bands at 320 k-points) on 16 vCPUs (AMD EPYC), summing to 72 s.", "BoltzTraP2, band interpolation and Boltzmann transport (14 atoms, 7 bands, 400 irreducible k-points): 6 s on 4 vCPUs (AMD EPYC).", "Together these used 21 vCPU-minutes."]}}